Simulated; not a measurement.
{"formula": "Sr2Pd2Sn", "space_group": "Fdd2", "property": "orbital make-up of the electronic states", "method": {"name": "r²SCAN, with Löwdin's projections of the states", "program": "our DFT code", "known_error": "In our tests on 61 crystals, our DFT code and VASP agreed within 0.05 eV on a centre and 1 point on a share nine times in ten, but another choice of orbitals often changes a share by 10 to 60% of itself, and typically moves a centre by 0.1 eV, or by 0.3 for an early metal's d and 0.7 for a metal's p."}, "notes": ["Our DFT code projects the states on free atoms' orbitals, made orthogonal by Löwdin's method, and our own script averages over energy, so counts and shares are approximate.", "A shell's centre is the mean energy of the middle 80% of its filled states, over all its element's atoms, and its marks are the means around their 10% and 90% points. Its count includes its share of the bonds, so a formally empty shell has one too.", "Energies are from the Fermi level, and states are counted down to −12 eV, or −17 for Sn 5s and Sn 5p. A shell may have gaps between its marks, so its centre is a mean and needn't be a level. Weight in a distant band can pull a mark far out, and the centre too.", "Densities of states are of both spins, and are converged to about 5%, except beside narrow peaks and in dips. Those at the Fermi level are averaged over about 0.1 eV, so beside a steep edge they take in its tail.", "The rest of the states lies in shells that aren't named, such as most elements' outer s, or in no orbital, as between the atoms. Most metals' empty p shells aren't projected on, so their neighbours' counts and shares take in part of that weight.", "The empty d shell of Sr is projected on for the shares, and not for the counts.", "The d shell of Sr is wide enough to take in part of the neighbours' states, so its weight at the Fermi level can be too high.", "These states are calculated without spin–orbit coupling, which would split Sn 5p."], "caution": "The crystal's structure or ground state is in some doubt; see the notes after the results.", "structure": {"cell": {"a": 10.605, "b": 16.4, "c": 5.961}, "sites": [["Sr", "16b", 0.082, 0.2018, 0], ["Pd", "16b", 0.0858, 0.1254, 0.5037], ["Sn", "8a", 0, 0, 0.2532]], "relaxed_in": "r²SCAN", "starting_structure": "a calculated one, made by putting other elements into a structure from the Materials Project or the Crystallography Open Database and relaxing it with the learned potential PET-OMat"}, "values": {"filled_shells": {"Pd 4d": {"electrons_per_atom": 9.6, "centre_eV": -3.08, "lower_mark_eV": -4.0, "upper_mark_eV": -2.1}, "Sn 5s": {"electrons_per_atom": 1.5, "centre_eV": -7.76, "lower_mark_eV": -8.5, "upper_mark_eV": -3.0}, "Sn 5p": {"electrons_per_atom": 3.6, "centre_eV": -2.49, "lower_mark_eV": -4.4, "upper_mark_eV": -0.7}}, "states_at_the_fermi_level_per_eV_per_atom": 0.09, "mean_states_per_eV_per_atom_in_ranges_from_the_fermi_level": {"−1.5 to 0 eV": 0.41, "−0.3 to 0 eV": 0.09, "0 to 0.3 eV": 0.58, "0 to 1.5 eV": 0.61}, "shares_at_the_fermi_level_percent": {"Sr 4d": 42, "Sn 5p": 20, "Pd 4d": 13, "Sn 5s": 1, "the rest": 23}, "states_at_the_fermi_level_per_eV_per_atom_of_its_element": {"Sr 4d": 0.096, "Pd 4d": 0.03, "Sn 5s": 0.007, "Sn 5p": 0.09}}, "ground_state": {"method": "r²SCAN", "program": "our DFT code", "energy_above_hull_meV_per_atom": 0, "magnetic_order": "none"}, "notes_on_the_results": {"notes": ["Within 1.5 eV of the Fermi level the density of states, per eV and atom and averaged over about 0.1 eV, is highest (0.87) at +0.25 eV. Within 1.5 eV of the Fermi level it is lowest (0.063) at −0.10 eV.", "The remaining notes are on the crystal's structure and ground state.", "Learned potentials relaxed some other structures of this formula and put them higher, and DFT didn't calculate them, so one may still be lower."]}, "run_times": {"this_property": ["Our DFT code, r²SCAN single point with density of states, 2 runs (10 atoms, 7×7×7 k-mesh, 13×13×13 k-mesh for the density of states): 92 to 98 s each on 16 vCPUs (AMD EPYC).", "Of these, the runs added for the analysis of the shells (methods run: r²SCAN) used 26 vCPU-minutes.", "Of these, the runs added for the analysis of the Fermi level (methods run: r²SCAN) used 25 vCPU-minutes.", "A calculation may also rest on runs that weren't added for it."]}}